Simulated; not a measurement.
{"formula": "Ba3CaGa4", "space_group": "C2/m", "property": "electric field gradients and quadrupole couplings", "method": {"name": "r²SCAN", "program": "dft", "known_error": "In our tests on 74 crystals, none a known magnet or with a U, 83 quadrupole couplings lay typically 10% from the measured ones, but small ones can be far off, and in four salts with nearly degenerate d orbitals Fe's Mössbauer splittings were mostly 1.6 to 3 times too large."}, "notes": ["The gradients are for atoms at rest. Vzz is the tensor's principal value of largest size. A coupling is the size of eQVzz/h, for the isotope's tabulated quadrupole moment Q (Stone, IAEA, INDC(NDS)-0833, 2021). A site's number counts its element's sites in the structure's order.", "The gradients are those of the magnetic state, whose order, uneven filling of the orbitals or slight distortion can give a site a gradient or an asymmetry that the structure's symmetry forbids. Where it makes a site's atoms differ, the largest is given. An NQR line leaves out the hyperfine field of that order, which would split it."], "caution": "Some of these results are doubtful; see the notes after them.", "structure": {"cell": {"a": 10.793, "b": 7.621, "c": 8.735, "beta": 125.2}, "sites": [["Ba", "2a", 0, 0, 0], ["Ba", "4i", 0.4506, 0, 0.701], ["Ca", "2c", 0, 0, 0.5], ["Ga", "8j", 0.231, 0.168, 0.8636]], "relaxed_in": "r²SCAN", "starting_structure": "a calculated one from the Alexandria database"}, "values": {"sites": {"Ba1": {"Vzz_1e21_V_per_m2": 13.4, "asymmetry": 0.89, "isotope": "137Ba", "quadrupole_coupling_size_MHz": 76.7, "highest_NQR_line_MHz": 43.2}, "Ba2": {"Vzz_1e21_V_per_m2": 4.56, "asymmetry": 0.45, "isotope": "137Ba", "quadrupole_coupling_size_MHz": 26.0, "highest_NQR_line_MHz": 13.4}, "Ca": {"Vzz_1e21_V_per_m2": -5.45, "asymmetry": 0.82, "isotope": "43Ca", "quadrupole_coupling_size_MHz": 5.37, "highest_NQR_line_MHz": 1.07}, "Ga": {"Vzz_1e21_V_per_m2": -4.66, "asymmetry": 0.43, "Vzz_axis": "at 29° to its shortest bond (to Ga)", "isotope": "69Ga", "quadrupole_coupling_size_MHz": 19.2, "highest_NQR_line_MHz": 9.91}}}, "ground_state": {"method": "r²SCAN", "program": "dft", "energy_above_hull_meV_per_atom": 101, "magnetic_order": "ferromagnetic", "kind_of_order_is_decided_in_this_method": false}, "notes_on_the_results": {"notes": ["By Löwdin's projections, Ga's p orbital along the axis of Vzz holds 0.76 electrons, and the two across it 0.80 each on average. These counts move charge from anions to cations, so they compare only between sites with like neighbours, and to about 0.03 electron. In our tests an imbalance of under 0.2 electron followed the gradient poorly.", "At Ba1, Ba2 and Ca, a coarser mesh of k-points may change the gradient by up to a quarter, or by 0.04 × 10²¹ V/m² where it is small.", "Where the asymmetry is near 1, Vzz's sign and axis say little.", "The remaining notes are on the crystal's structure and ground state.", "The magnetic order is undecided, since no order with opposed spins was tried. DFT often gives a metal weak moments that the real one lacks, so this one's may not be real."]}, "run_times": {"this_property": ["r²SCAN single point with electric field gradients, 2 runs (8 atoms, spin-polarised): 1.7 min (700 k-points) and 3.4 min (1,521 k-points) on 16 vCPUs (Intel Xeon).", "r²SCAN single point (8 atoms, 336 k-points, spin-polarised): 35 s on 16 vCPUs (AMD EPYC).", "Together these used 91 vCPU-minutes."]}}